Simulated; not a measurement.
{"material": "amorphous Tm₀.₈Y₀.₂O₁.₅ on GaN", "family": "amorphous insulators on GaN and silicon carbide", "design": {"channel": "GaN", "host": "Tm", "guest": "Y", "share": 0.2, "nitrogen": 0}, "what": "one periodic stack of amorphous Tm₀.₈Y₀.₂O₁.₅ and GaN(0001), with two interfaces", "formula": "Ga120Tm32Y8H18N120O69", "method": "Quenched from the melt with the learned potential PET-MAD, and partly relaxed in r²SCAN (our DFT code) with the channel's inner planes held. The barriers use this stack's line-up, HSE06 edges for the channel, and dielectric-dependent PBE0 edges for the vibrating glass. The channel is two mirrored halves, whose backs are capped with hydrogen and face each other across a gap.", "check_against_measurements": {"summary": "Barriers for holes were compared with 18 photoemission values from three groups, mostly of simple oxides on GaN. A change of insulator within one group's values was 0.63 eV off, against 1.03 eV for predicting no change, but among the metal oxides alone it was hardly better than predicting no change. Barriers for electrons failed the same check (1.6 eV off, no better than no change), and oxynitrides, the interface's own dipole and the other properties are unchecked.", "properties": {"barrier for holes": {"bar": "missed, with an error in a change of 0.63 eV, where 0.5 was allowed and predicting no change gives 1.03", "least_change_taken_as_resolved": "0.65 eV"}}, "failed": {"barrier for electrons": "an error in a change of 1.63 eV, against a bar of 0.50 and 1.60 for predicting no change"}}, "known_limit": "Against 12 measured cases on GaN and SiC, ten of this method's conduction edges were within about 0.8 eV, as often high as low. MgO's was about 3 eV too low, and that of an oxide of Al and Ti 1.5 eV too high. So a change in the barrier for electrons between insulators was no better than predicting none. Where our DFT code holds a lanthanide's 4f shell in the core, it uses pslibrary's PAW files with an added f projector. That projector was set by agreement with VASP, so a repeat in VASP isn't wholly independent.", "caveats": ["The learned potential treated Tm as Lu. DFT has Tm with its 4f shell in the core, so the edges leave out any 4f levels.", "By our own rule, a cell is partly crystallised if its cations' strongest Bragg peak is over half a perfect crystal's. Glassy ones have 0.15 to 0.4 of it, and some lie between.", "The hybrid's gaps of these glasses can miss those of real films by about 2 eV either way. Silica's is 9.9 eV against a measured 8.9 (Afanas'ev and Stesmans, 2000), and MgO's barriers on GaN are 2.3 eV for holes and 0.1 for electrons, against a measured 1.2 and 2.8 (Supardan and colleagues, 2019)."], "quench_ps": 13.8, "partly_crystallised": false, "strongest_bragg_peak_of_the_cations": 0.271, "barriers_ev": {"electrons": 1.208, "holes": 1.334}, "r2scan_gap_at_one_k_point_ev": 2.368, "largest_force_left_ev_angstrom": 0.102, "structure_from_learned_potential": {"lattice_angstrom": [[9.567, 5.524, 0.0], [-9.567, 5.524, 0.0], [0.0, 0.0, 45.177]], "sites_fractional": [["Ga", 0.999, 0.4994, 0.6124], ["Ga", 0.1616, 0.8309, 0.6187], ["Ga", 0.0007, 0.0072, 0.622], ["Ga", 0.1627, 0.3344, 0.6212], ["Ga", 0.3331, 0.6638, 0.6207], ["Ga", 0.3287, 0.1668, 0.6209], ["Ga", 0.4952, 0.4947, 0.6222], ["Ga", 0.6642, 0.8311, 0.6217], ["Ga", 0.4955, 0.9968, 0.6214], ["Ga", 0.6637, 0.3299, 0.6226], ["Ga", 0.829, 0.6665, 0.6215], ["Ga", 0.8277, 0.1619, 0.6224], ["N", 0.1668, 0.6649, 0.6054], ["N", 0.33, 0.9993, 0.6069], ["N", 0.1656, 0.1701, 0.6061], ["N", 0.3323, 0.498, 0.6065], ["N", 0.4982, 0.8329, 0.6066], ["N", 0.5006, 0.3324, 0.6072], ["N", 0.6615, 0.6625, 0.6074], ["N", 0.8304, 0.9989, 0.6072], ["N", 0.6626, 0.1648, 0.6074], ["N", 0.83, 0.4986, 0.6074], ["N", 0.9946, 0.8336, 0.6068], ["N", 0.993, 0.3289, 0.6064], ["Ga", 0.1689, 0.6682, 0.5621], ["Ga", 0.3339, 0.0009, 0.5636], ["Ga", 0.1666, 0.1667, 0.5635], ["Ga", 0.3337, 0.4996, 0.5637], ["Ga", 0.5005, 0.8338, 0.5637], ["Ga", 0.5, 0.3335, 0.564], ["Ga", 0.6653, 0.6661, 0.564], ["Ga", 0.833, 0.9995, 0.5641], ["Ga", 0.6662, 0.1664, 0.5642], ["Ga", 0.8306, 0.4998, 0.563], ["Ga", 0.9987, 0.8339, 0.5638], ["Ga", 0.9992, 0.3303, 0.5627], ["N", 0.0, 0.5, 0.5494], ["N", 0.1667, 0.8333, 0.5494], ["N", 0.0, 0.0, 0.5494], ["N", 0.1667, 0.3333, 0.5494], ["N", 0.3333, 0.6667, 0.5494], ["N", 0.3333, 0.1667, 0.5494], ["N", 0.5, 0.5, 0.5494], ["N", 0.6667, 0.8333, 0.5494], ["N", 0.5, 0.0, 0.5494], ["N", 0.6667, 0.3333, 0.5494], ["N", 0.8333, 0.6667, 0.5494], ["N", 0.8333, 0.1667, 0.5494], ["Ga", 0.0, 0.5, 0.5061], ["Ga", 0.1667, 0.8333, 0.5061], ["Ga", 0.0, 0.0, 0.5061], ["Ga", 0.1667, 0.3333, 0.5061], ["Ga", 0.3333, 0.6667, 0.5061], ["Ga", 0.3333, 0.1667, 0.5061], ["Ga", 0.5, 0.5, 0.5061], ["Ga", 0.6667, 0.8333, 0.5061], ["Ga", 0.5, 0.0, 0.5061], ["Ga", 0.6667, 0.3333, 0.5061], ["Ga", 0.8333, 0.6667, 0.5061], ["Ga", 0.8333, 0.1667, 0.5061], ["N", 0.1667, 0.6667, 0.4919], ["N", 0.3333, 1.0, 0.4919], ["N", 0.1667, 0.1667, 0.4919], ["N", 0.3333, 0.5, 0.4919], ["N", 0.5, 0.8333, 0.4919], ["N", 0.5, 0.3333, 0.4919], ["N", 0.6667, 0.6667, 0.4919], ["N", 0.8333, 1.0, 0.4919], ["N", 0.6667, 0.1667, 0.4919], ["N", 0.8333, 0.5, 0.4919], ["N", 0.0, 0.8333, 0.4919], ["N", 1.0, 0.3333, 0.4919], ["Ga", 0.1667, 0.6667, 0.4486], ["Ga", 0.3333, 1.0, 0.4486], ["Ga", 0.1667, 0.1667, 0.4486], ["Ga", 0.3333, 0.5, 0.4486], ["Ga", 0.5, 0.8333, 0.4486], ["Ga", 0.5, 0.3333, 0.4486], ["Ga", 0.6667, 0.6667, 0.4486], ["Ga", 0.8333, 1.0, 0.4486], ["Ga", 0.6667, 0.1667, 0.4486], ["Ga", 0.8333, 0.5, 0.4486], ["Ga", 0.0, 0.8333, 0.4486], ["Ga", 1.0, 0.3333, 0.4486], ["N", 0.0, 0.5, 0.4344], ["N", 0.1667, 0.8333, 0.4344], ["N", 0.0, 0.0, 0.4344], ["N", 0.1667, 0.3333, 0.4344], ["N", 0.3333, 0.6667, 0.4344], ["N", 0.3333, 0.1667, 0.4344], ["N", 0.5, 0.5, 0.4344], ["N", 0.6667, 0.8333, 0.4344], ["N", 0.5, 0.0, 0.4344], ["N", 0.6667, 0.3333, 0.4344], ["N", 0.8333, 0.6667, 0.4344], ["N", 0.8333, 0.1667, 0.4344], ["Ga", 0.0, 0.5, 0.3911], ["Ga", 0.1667, 0.8333, 0.3911], ["Ga", 0.0, 0.0, 0.3911], ["Ga", 0.1667, 0.3333, 0.3911], ["Ga", 0.3333, 0.6667, 0.3911], ["Ga", 0.3333, 0.1667, 0.3911], ["Ga", 0.5, 0.5, 0.3911], ["Ga", 0.6667, 0.8333, 0.3911], ["Ga", 0.5, 0.0, 0.3911], ["Ga", 0.6667, 0.3333, 0.3911], ["Ga", 0.8333, 0.6667, 0.3911], ["Ga", 0.8333, 0.1667, 0.3911], ["N", 0.1667, 0.6667, 0.3769], ["N", 0.3333, 1.0, 0.3769], ["N", 0.1667, 0.1667, 0.3769], ["N", 0.3333, 0.5, 0.3769], ["N", 0.5, 0.8333, 0.3769], ["N", 0.5, 0.3333, 0.3769], ["N", 0.6667, 0.6667, 0.3769], ["N", 0.8333, 1.0, 0.3769], ["N", 0.6667, 0.1667, 0.3769], ["N", 0.8333, 0.5, 0.3769], ["N", 0.0, 0.8333, 0.3769], ["N", 1.0, 0.3333, 0.3769], ["H", 0.3333, 1.0, 0.3544], ["H", 0.1667, 0.1667, 0.3544], ["H", 0.3333, 0.5, 0.3544], ["H", 0.5, 0.8333, 0.3544], ["H", 0.6667, 0.6667, 0.3544], ["H", 0.6667, 0.1667, 0.3544], ["H", 0.8333, 0.5, 0.3544], ["H", 0.0, 0.8333, 0.3544], ["H", 1.0, 0.3333, 0.3544], ["Ga", 0.0024, 0.5014, 0.9992], ["Ga", 0.173, 0.8366, 0.0013], ["Ga", 0.0044, 0.9998, 0.0002], ["Ga", 0.1695, 0.3368, 0.9983], ["Ga", 0.3363, 0.6711, 0.0001], ["Ga", 0.3374, 0.1709, 0.0005], ["Ga", 0.5053, 0.5043, 0.9994], ["Ga", 0.6666, 0.8357, 0.0023], ["Ga", 0.5059, 0.0068, 0.9997], ["Ga", 0.6747, 0.3391, 0.9999], ["Ga", 0.839, 0.6727, 0.0029], ["Ga", 0.8393, 0.1654, 0.9997], ["N", 0.1684, 0.6669, 0.0143], ["N", 0.3383, 0.0054, 0.0146], ["N", 0.1686, 0.1697, 0.0133], ["N", 0.3366, 0.5026, 0.0131], ["N", 0.4996, 0.8378, 0.0149], ["N", 0.5061, 0.3376, 0.0137], ["N", 0.6692, 0.6697, 0.0153], ["N", 0.8387, 0.0003, 0.0145], ["N", 0.6745, 0.1717, 0.0136], ["N", 0.8381, 0.5034, 0.0146], ["N", 0.0075, 0.8385, 0.0154], ["N", 0.0035, 0.3344, 0.0138], ["Ga", 0.1666, 0.6662, 0.0574], ["Ga", 0.3342, 0.0008, 0.0576], ["Ga", 0.1668, 0.1673, 0.0571], ["Ga", 0.3336, 0.5001, 0.0569], ["Ga", 0.4993, 0.8339, 0.0578], ["Ga", 0.5012, 0.3342, 0.0572], ["Ga", 0.6665, 0.6666, 0.058], ["Ga", 0.8344, 0.0004, 0.0577], ["Ga", 0.6678, 0.1673, 0.0571], ["Ga", 0.8342, 0.4998, 0.0577], ["Ga", 0.0014, 0.8346, 0.0581], ["Ga", 0.0007, 0.3335, 0.057], ["N", 0.0, 0.5, 0.0717], ["N", 0.1667, 0.8333, 0.0717], ["N", 0.0, 0.0, 0.0717], ["N", 0.1667, 0.3333, 0.0717], ["N", 0.3333, 0.6667, 0.0717], ["N", 0.3333, 0.1667, 0.0717], ["N", 0.5, 0.5, 0.0717], ["N", 0.6667, 0.8333, 0.0717], ["N", 0.5, 0.0, 0.0717], ["N", 0.6667, 0.3333, 0.0717], ["N", 0.8333, 0.6667, 0.0717], ["N", 0.8333, 0.1667, 0.0717], ["Ga", 0.0, 0.5, 0.115], ["Ga", 0.1667, 0.8333, 0.115], ["Ga", 0.0, 0.0, 0.115], ["Ga", 0.1667, 0.3333, 0.115], ["Ga", 0.3333, 0.6667, 0.115], ["Ga", 0.3333, 0.1667, 0.115], ["Ga", 0.5, 0.5, 0.115], ["Ga", 0.6667, 0.8333, 0.115], ["Ga", 0.5, 0.0, 0.115], ["Ga", 0.6667, 0.3333, 0.115], ["Ga", 0.8333, 0.6667, 0.115], ["Ga", 0.8333, 0.1667, 0.115], ["N", 0.1667, 0.6667, 0.1291], ["N", 0.3333, 1.0, 0.1291], ["N", 0.1667, 0.1667, 0.1291], ["N", 0.3333, 0.5, 0.1291], ["N", 0.5, 0.8333, 0.1291], ["N", 0.5, 0.3333, 0.1291], ["N", 0.6667, 0.6667, 0.1291], ["N", 0.8333, 1.0, 0.1291], ["N", 0.6667, 0.1667, 0.1291], ["N", 0.8333, 0.5, 0.1291], ["N", 0.0, 0.8333, 0.1291], ["N", 1.0, 0.3333, 0.1291], ["Ga", 0.1667, 0.6667, 0.1725], ["Ga", 0.3333, 1.0, 0.1725], ["Ga", 0.1667, 0.1667, 0.1725], ["Ga", 0.3333, 0.5, 0.1725], ["Ga", 0.5, 0.8333, 0.1725], ["Ga", 0.5, 0.3333, 0.1725], ["Ga", 0.6667, 0.6667, 0.1725], ["Ga", 0.8333, 1.0, 0.1725], ["Ga", 0.6667, 0.1667, 0.1725], ["Ga", 0.8333, 0.5, 0.1725], ["Ga", 0.0, 0.8333, 0.1725], ["Ga", 1.0, 0.3333, 0.1725], ["N", 0.0, 0.5, 0.1866], ["N", 0.1667, 0.8333, 0.1866], ["N", 0.0, 0.0, 0.1866], ["N", 0.1667, 0.3333, 0.1866], ["N", 0.3333, 0.6667, 0.1866], ["N", 0.3333, 0.1667, 0.1866], ["N", 0.5, 0.5, 0.1866], ["N", 0.6667, 0.8333, 0.1866], ["N", 0.5, 0.0, 0.1866], ["N", 0.6667, 0.3333, 0.1866], ["N", 0.8333, 0.6667, 0.1866], ["N", 0.8333, 0.1667, 0.1866], ["Ga", 0.0, 0.5, 0.23], ["Ga", 0.1667, 0.8333, 0.23], ["Ga", 0.0, 0.0, 0.23], ["Ga", 0.1667, 0.3333, 0.23], ["Ga", 0.3333, 0.6667, 0.23], ["Ga", 0.3333, 0.1667, 0.23], ["Ga", 0.5, 0.5, 0.23], ["Ga", 0.6667, 0.8333, 0.23], ["Ga", 0.5, 0.0, 0.23], ["Ga", 0.6667, 0.3333, 0.23], ["Ga", 0.8333, 0.6667, 0.23], ["Ga", 0.8333, 0.1667, 0.23], ["N", 0.1667, 0.6667, 0.2441], ["N", 0.3333, 1.0, 0.2441], ["N", 0.1667, 0.1667, 0.2441], ["N", 0.3333, 0.5, 0.2441], ["N", 0.5, 0.8333, 0.2441], ["N", 0.5, 0.3333, 0.2441], ["N", 0.6667, 0.6667, 0.2441], ["N", 0.8333, 1.0, 0.2441], ["N", 0.6667, 0.1667, 0.2441], ["N", 0.8333, 0.5, 0.2441], ["N", 0.0, 0.8333, 0.2441], ["N", 1.0, 0.3333, 0.2441], ["H", 0.3333, 1.0, 0.2667], ["H", 0.1667, 0.1667, 0.2667], ["H", 0.3333, 0.5, 0.2667], ["H", 0.5, 0.8333, 0.2667], ["H", 0.6667, 0.6667, 0.2667], ["H", 0.6667, 0.1667, 0.2667], ["H", 0.8333, 0.5, 0.2667], ["H", 0.0, 0.8333, 0.2667], ["H", 1.0, 0.3333, 0.2667], ["Y", 0.335, 0.6755, 0.7499], ["O", 0.5516, 0.3804, 0.9036], ["O", 0.9887, 0.8374, 0.7252], ["Tm", 0.6751, 0.5058, 0.6917], ["O", 0.4985, 0.3251, 0.7207], ["O", 0.825, 0.663, 0.6624], ["O", 0.8295, 0.4139, 0.7831], ["O", 0.3389, 0.189, 0.9596], ["O", 0.8072, 0.4663, 0.7201], ["O", 0.8201, 0.4276, 0.844], ["Y", 0.0053, 0.5602, 0.8741], ["Tm", 0.8366, 0.3174, 0.6931], ["O", 0.3269, 0.8339, 0.7785], ["O", 0.4678, 0.8112, 0.713], ["Tm", 0.4033, 0.4075, 0.8765], ["O", 0.387, 0.5322, 0.8418], ["Tm", 0.584, 0.6918, 0.8197], ["Tm", 0.2991, 0.8106, 0.6862], ["O", 0.4844, 0.9921, 0.6627], ["O", 0.6635, 0.5785, 0.8467], ["O", 0.1417, 0.8006, 0.6584], ["O", 0.4848, 0.4821, 0.6641], ["Tm", 0.3557, 0.693, 0.8689], ["O", 0.1815, 0.8365, 0.9606], ["Tm", 0.0015, 0.8462, 0.6797], ["Tm", 0.4748, 0.1573, 0.6888], ["O", 0.314, 0.9056, 0.838], ["O", 0.4254, 0.2432, 0.8504], ["O", 0.2862, 0.3334, 0.7811], ["Tm", 0.5155, 0.6848, 0.9341], ["O", 0.7585, 0.7249, 0.7904], ["O", 0.8413, 0.0659, 0.8936], ["Tm", 0.9683, 0.8994, 0.8071], ["O", 0.6901, 0.353, 0.9576], ["O", 0.716, 0.7416, 0.9133], ["Tm", 0.4716, 0.4727, 0.7538], ["O", 0.9469, 0.0074, 0.7717], ["O", 0.6616, 0.195, 0.9017], ["Tm", 0.1614, 0.7284, 0.8115], ["O", 0.6377, 0.1414, 0.8408], ["Tm", 0.5015, 0.1914, 0.9339], ["O", 0.4586, 0.631, 0.7811], ["Tm", 0.4925, 0.9851, 0.8066], ["O", 0.0061, 0.2614, 0.8286], ["Y", 0.2429, 0.0179, 0.8667], ["Y", 0.8353, 0.7532, 0.8728], ["Tm", 0.8267, 0.2719, 0.8164], ["O", 0.8854, 0.6205, 0.9043], ["O", 0.018, 0.7381, 0.7807], ["Tm", 0.8393, 0.3004, 0.9335], ["O", 0.1708, 0.3352, 0.9565], ["O", 0.5373, 0.842, 0.8397], ["Tm", 0.1758, 0.1716, 0.9344], ["O", 0.345, 0.0264, 0.9077], ["O", 0.2063, 0.2279, 0.8881], ["Tm", 0.0081, 0.1184, 0.8613], ["O", 0.9585, 0.3292, 0.7313], ["O", 0.7056, 0.1218, 0.7815], ["O", 0.0191, 0.0219, 0.6617], ["O", 0.1664, 0.6991, 0.7255], ["O", 0.6562, 0.1626, 0.7148], ["Tm", 0.8214, 0.9636, 0.9353], ["Tm", 0.8088, 0.8142, 0.745], ["Tm", 0.7017, 0.5392, 0.9347], ["O", 0.5037, 0.0299, 0.9595], ["Y", 0.2083, 0.4388, 0.8102], ["O", 0.501, 0.8439, 0.9033], ["O", 0.9964, 0.3938, 0.9011], ["O", 0.4304, 0.1131, 0.7798], ["O", 0.3347, 0.6679, 0.6607], ["O", 0.3564, 0.5452, 0.9023], ["Tm", 0.018, 0.8022, 0.9336], ["O", 0.3404, 0.4961, 0.7201], ["Tm", 0.7862, 0.5572, 0.809], ["O", 0.8473, 0.1473, 0.9587], ["Tm", 0.169, 0.5052, 0.9314], ["O", 0.6368, 0.6357, 0.7221], ["O", 0.6507, 0.8224, 0.6621], ["Tm", 0.364, 0.227, 0.8049], ["O", 0.6515, 0.8497, 0.9625], ["Y", 0.6304, 0.2732, 0.7561], ["O", 0.998, 0.4811, 0.9588], ["O", 0.1988, 0.6933, 0.9021], ["Tm", 0.6588, 0.9837, 0.6893], ["Tm", 0.8675, 0.1302, 0.7535], ["O", 0.1509, 0.3528, 0.6606], ["O", 0.7741, 0.9671, 0.7248], ["Tm", 0.3499, 0.8612, 0.9329], ["Tm", 0.644, 0.0099, 0.876], ["O", 0.5297, 0.528, 0.959], ["O", 0.3378, 0.1877, 0.6612], ["O", 0.3015, 0.9881, 0.7091], ["O", 0.1454, 0.55, 0.7807], ["Y", 0.1896, 0.8904, 0.7479], ["O", 0.3374, 0.6774, 0.9584], ["O", 0.1499, 0.0738, 0.8281], ["O", 0.8105, 0.1594, 0.6628], ["O", 0.9827, 0.7281, 0.8399], ["Tm", 0.9858, 0.5277, 0.7492], ["Tm", 0.4877, 0.655, 0.6879], ["O", 0.0085, 0.9899, 0.9569], ["O", 0.1688, 0.5871, 0.8421], ["O", 0.6728, 0.3361, 0.6641], ["O", 0.8552, 0.6882, 0.9629], ["Y", 0.272, 0.3123, 0.6876], ["Tm", 0.6296, 0.3077, 0.8668], ["O", 0.0363, 0.9383, 0.8955], ["O", 0.8501, 0.9168, 0.8422], ["O", 0.5762, 0.4065, 0.7874]]}, "structure_after_r2scan": {"lattice_angstrom": [[9.567, 5.524, 0.0], [-9.567, 5.524, 0.0], [0.0, 0.0, 45.177]], "sites_fractional": [["Ga", 0.9999, 0.5007, 0.6127], ["Ga", 0.1619, 0.8313, 0.6187], ["Ga", 0.001, 0.0081, 0.6218], ["Ga", 0.1623, 0.335, 0.6211], ["Ga", 0.3333, 0.664, 0.6207], ["Ga", 0.3289, 0.1675, 0.6208], ["Ga", 0.4953, 0.4949, 0.622], ["Ga", 0.664, 0.831, 0.6215], ["Ga", 0.4954, 0.9968, 0.6212], ["Ga", 0.6641, 0.3304, 0.6223], ["Ga", 0.8302, 0.6685, 0.6218], ["Ga", 0.8275, 0.1621, 0.6222], ["N", 0.1676, 0.666, 0.6053], ["N", 0.3301, 1.0, 0.6069], ["N", 0.166, 0.1711, 0.6061], ["N", 0.3323, 0.4983, 0.6065], ["N", 0.4982, 0.8331, 0.6065], ["N", 0.5007, 0.3327, 0.607], ["N", 0.6621, 0.6628, 0.6073], ["N", 0.8305, 0.9991, 0.6071], ["N", 0.6625, 0.165, 0.6072], ["N", 0.8308, 0.5002, 0.6074], ["N", 0.9954, 0.8347, 0.6068], ["N", 0.9931, 0.3298, 0.6064], ["Ga", 0.1691, 0.6683, 0.5622], ["Ga", 0.3339, 0.001, 0.5637], ["Ga", 0.1667, 0.167, 0.5636], ["Ga", 0.3338, 0.4997, 0.5638], ["Ga", 0.5004, 0.8339, 0.5638], ["Ga", 0.5, 0.3336, 0.564], ["Ga", 0.6654, 0.6662, 0.5642], ["Ga", 0.833, 0.9995, 0.5641], ["Ga", 0.666, 0.1663, 0.5641], ["Ga", 0.8306, 0.5001, 0.5632], ["Ga", 0.9988, 0.834, 0.5638], ["Ga", 0.9992, 0.3305, 0.5628], ["N", 0.0, 0.5, 0.5494], ["N", 0.1667, 0.8333, 0.5494], ["N", 0.0, 0.0, 0.5494], ["N", 0.1667, 0.3333, 0.5494], ["N", 0.3333, 0.6667, 0.5494], ["N", 0.3333, 0.1667, 0.5494], ["N", 0.5, 0.5, 0.5494], ["N", 0.6667, 0.8333, 0.5494], ["N", 0.5, 0.0, 0.5494], ["N", 0.6667, 0.3333, 0.5494], ["N", 0.8333, 0.6667, 0.5494], ["N", 0.8333, 0.1667, 0.5494], ["Ga", 0.0, 0.5, 0.5061], ["Ga", 0.1667, 0.8333, 0.5061], ["Ga", 0.0, 0.0, 0.5061], ["Ga", 0.1667, 0.3333, 0.5061], ["Ga", 0.3333, 0.6667, 0.5061], ["Ga", 0.3333, 0.1667, 0.5061], ["Ga", 0.5, 0.5, 0.5061], ["Ga", 0.6667, 0.8333, 0.5061], ["Ga", 0.5, 0.0, 0.5061], ["Ga", 0.6667, 0.3333, 0.5061], ["Ga", 0.8333, 0.6667, 0.5061], ["Ga", 0.8333, 0.1667, 0.5061], ["N", 0.1667, 0.6667, 0.4919], ["N", 0.3333, 1.0, 0.4919], ["N", 0.1667, 0.1667, 0.4919], ["N", 0.3333, 0.5, 0.4919], ["N", 0.5, 0.8333, 0.4919], ["N", 0.5, 0.3333, 0.4919], ["N", 0.6667, 0.6667, 0.4919], ["N", 0.8333, 1.0, 0.4919], ["N", 0.6667, 0.1667, 0.4919], ["N", 0.8333, 0.5, 0.4919], ["N", 0.0, 0.8333, 0.4919], ["N", 1.0, 0.3333, 0.4919], ["Ga", 0.1667, 0.6667, 0.4486], ["Ga", 0.3333, 1.0, 0.4486], ["Ga", 0.1667, 0.1667, 0.4486], ["Ga", 0.3333, 0.5, 0.4486], ["Ga", 0.5, 0.8333, 0.4486], ["Ga", 0.5, 0.3333, 0.4486], ["Ga", 0.6667, 0.6667, 0.4486], ["Ga", 0.8333, 1.0, 0.4486], ["Ga", 0.6667, 0.1667, 0.4486], ["Ga", 0.8333, 0.5, 0.4486], ["Ga", 0.0, 0.8333, 0.4486], ["Ga", 1.0, 0.3333, 0.4486], ["N", 0.0, 0.5, 0.4344], ["N", 0.1667, 0.8333, 0.4344], ["N", 0.0, 0.0, 0.4344], ["N", 0.1667, 0.3333, 0.4344], ["N", 0.3333, 0.6667, 0.4344], ["N", 0.3333, 0.1667, 0.4344], ["N", 0.5, 0.5, 0.4344], ["N", 0.6667, 0.8333, 0.4344], ["N", 0.5, 0.0, 0.4344], ["N", 0.6667, 0.3333, 0.4344], ["N", 0.8333, 0.6667, 0.4344], ["N", 0.8333, 0.1667, 0.4344], ["Ga", 0.0, 0.5, 0.3911], ["Ga", 0.1667, 0.8333, 0.3911], ["Ga", 0.0, 0.0, 0.3911], ["Ga", 0.1667, 0.3333, 0.3911], ["Ga", 0.3333, 0.6667, 0.3911], ["Ga", 0.3333, 0.1667, 0.3911], ["Ga", 0.5, 0.5, 0.3911], ["Ga", 0.6667, 0.8333, 0.3911], ["Ga", 0.5, 0.0, 0.3911], ["Ga", 0.6667, 0.3333, 0.3911], ["Ga", 0.8333, 0.6667, 0.3911], ["Ga", 0.8333, 0.1667, 0.3911], ["N", 0.1667, 0.6667, 0.3769], ["N", 0.3333, 1.0, 0.3769], ["N", 0.1667, 0.1667, 0.3769], ["N", 0.3333, 0.5, 0.3769], ["N", 0.5, 0.8333, 0.3769], ["N", 0.5, 0.3333, 0.3769], ["N", 0.6667, 0.6667, 0.3769], ["N", 0.8333, 1.0, 0.3769], ["N", 0.6667, 0.1667, 0.3769], ["N", 0.8333, 0.5, 0.3769], ["N", 0.0, 0.8333, 0.3769], ["N", 1.0, 0.3333, 0.3769], ["H", 0.3333, 1.0, 0.3544], ["H", 0.1667, 0.1667, 0.3544], ["H", 0.3333, 0.5, 0.3544], ["H", 0.5, 0.8333, 0.3544], ["H", 0.6667, 0.6667, 0.3544], ["H", 0.6667, 0.1667, 0.3544], ["H", 0.8333, 0.5, 0.3544], ["H", 0.0, 0.8333, 0.3544], ["H", 1.0, 0.3333, 0.3544], ["Ga", 0.9999, 0.497, 0.9988], ["Ga", 0.1711, 0.8331, 0.0018], ["Ga", 0.0043, 0.9977, 0.0004], ["Ga", 0.1679, 0.3337, 0.9981], ["Ga", 0.3341, 0.668, 0.0001], ["Ga", 0.3368, 0.1695, 0.0012], ["Ga", 0.5048, 0.502, 0.9995], ["Ga", 0.6653, 0.8335, 0.0023], ["Ga", 0.504, 0.0041, 0.9998], ["Ga", 0.6738, 0.3361, 0.9996], ["Ga", 0.8384, 0.6713, 0.0024], ["Ga", 0.8384, 0.1622, 0.9999], ["N", 0.1662, 0.6627, 0.0143], ["N", 0.3368, 0.003, 0.0148], ["N", 0.1678, 0.168, 0.0137], ["N", 0.3355, 0.5, 0.013], ["N", 0.4981, 0.8353, 0.0148], ["N", 0.5065, 0.336, 0.0139], ["N", 0.6689, 0.668, 0.0152], ["N", 0.8379, 0.9973, 0.0147], ["N", 0.6735, 0.169, 0.0136], ["N", 0.837, 0.5016, 0.0143], ["N", 0.0064, 0.8362, 0.0155], ["N", 0.0026, 0.3315, 0.0139], ["Ga", 0.1662, 0.6654, 0.0574], ["Ga", 0.334, 0.0005, 0.0576], ["Ga", 0.1664, 0.1672, 0.0572], ["Ga", 0.3333, 0.4997, 0.0568], ["Ga", 0.499, 0.8337, 0.0577], ["Ga", 0.5014, 0.3342, 0.0573], ["Ga", 0.6666, 0.6665, 0.0579], ["Ga", 0.8343, 0.0, 0.0577], ["Ga", 0.6677, 0.1671, 0.0571], ["Ga", 0.8341, 0.4998, 0.0574], ["Ga", 0.001, 0.8342, 0.0581], ["Ga", 0.0006, 0.3333, 0.0569], ["N", 0.0, 0.5, 0.0717], ["N", 0.1667, 0.8333, 0.0717], ["N", 0.0, 0.0, 0.0717], ["N", 0.1667, 0.3333, 0.0717], ["N", 0.3333, 0.6667, 0.0717], ["N", 0.3333, 0.1667, 0.0717], ["N", 0.5, 0.5, 0.0717], ["N", 0.6667, 0.8333, 0.0717], ["N", 0.5, 0.0, 0.0717], ["N", 0.6667, 0.3333, 0.0717], ["N", 0.8333, 0.6667, 0.0717], ["N", 0.8333, 0.1667, 0.0717], ["Ga", 0.0, 0.5, 0.115], ["Ga", 0.1667, 0.8333, 0.115], ["Ga", 0.0, 0.0, 0.115], ["Ga", 0.1667, 0.3333, 0.115], ["Ga", 0.3333, 0.6667, 0.115], ["Ga", 0.3333, 0.1667, 0.115], ["Ga", 0.5, 0.5, 0.115], ["Ga", 0.6667, 0.8333, 0.115], ["Ga", 0.5, 0.0, 0.115], ["Ga", 0.6667, 0.3333, 0.115], ["Ga", 0.8333, 0.6667, 0.115], ["Ga", 0.8333, 0.1667, 0.115], ["N", 0.1667, 0.6667, 0.1291], ["N", 0.3333, 1.0, 0.1291], ["N", 0.1667, 0.1667, 0.1291], ["N", 0.3333, 0.5, 0.1291], ["N", 0.5, 0.8333, 0.1291], ["N", 0.5, 0.3333, 0.1291], ["N", 0.6667, 0.6667, 0.1291], ["N", 0.8333, 1.0, 0.1291], ["N", 0.6667, 0.1667, 0.1291], ["N", 0.8333, 0.5, 0.1291], ["N", 0.0, 0.8333, 0.1291], ["N", 1.0, 0.3333, 0.1291], ["Ga", 0.1667, 0.6667, 0.1725], ["Ga", 0.3333, 1.0, 0.1725], ["Ga", 0.1667, 0.1667, 0.1725], ["Ga", 0.3333, 0.5, 0.1725], ["Ga", 0.5, 0.8333, 0.1725], ["Ga", 0.5, 0.3333, 0.1725], ["Ga", 0.6667, 0.6667, 0.1725], ["Ga", 0.8333, 1.0, 0.1725], ["Ga", 0.6667, 0.1667, 0.1725], ["Ga", 0.8333, 0.5, 0.1725], ["Ga", 0.0, 0.8333, 0.1725], ["Ga", 1.0, 0.3333, 0.1725], ["N", 0.0, 0.5, 0.1866], ["N", 0.1667, 0.8333, 0.1866], ["N", 0.0, 0.0, 0.1866], ["N", 0.1667, 0.3333, 0.1866], ["N", 0.3333, 0.6667, 0.1866], ["N", 0.3333, 0.1667, 0.1866], ["N", 0.5, 0.5, 0.1866], ["N", 0.6667, 0.8333, 0.1866], ["N", 0.5, 0.0, 0.1866], ["N", 0.6667, 0.3333, 0.1866], ["N", 0.8333, 0.6667, 0.1866], ["N", 0.8333, 0.1667, 0.1866], ["Ga", 0.0, 0.5, 0.23], ["Ga", 0.1667, 0.8333, 0.23], ["Ga", 0.0, 0.0, 0.23], ["Ga", 0.1667, 0.3333, 0.23], ["Ga", 0.3333, 0.6667, 0.23], ["Ga", 0.3333, 0.1667, 0.23], ["Ga", 0.5, 0.5, 0.23], ["Ga", 0.6667, 0.8333, 0.23], ["Ga", 0.5, 0.0, 0.23], ["Ga", 0.6667, 0.3333, 0.23], ["Ga", 0.8333, 0.6667, 0.23], ["Ga", 0.8333, 0.1667, 0.23], ["N", 0.1667, 0.6667, 0.2441], ["N", 0.3333, 1.0, 0.2441], ["N", 0.1667, 0.1667, 0.2441], ["N", 0.3333, 0.5, 0.2441], ["N", 0.5, 0.8333, 0.2441], ["N", 0.5, 0.3333, 0.2441], ["N", 0.6667, 0.6667, 0.2441], ["N", 0.8333, 1.0, 0.2441], ["N", 0.6667, 0.1667, 0.2441], ["N", 0.8333, 0.5, 0.2441], ["N", 0.0, 0.8333, 0.2441], ["N", 1.0, 0.3333, 0.2441], ["H", 0.3333, 1.0, 0.2667], ["H", 0.1667, 0.1667, 0.2667], ["H", 0.3333, 0.5, 0.2667], ["H", 0.5, 0.8333, 0.2667], ["H", 0.6667, 0.6667, 0.2667], ["H", 0.6667, 0.1667, 0.2667], ["H", 0.8333, 0.5, 0.2667], ["H", 0.0, 0.8333, 0.2667], ["H", 1.0, 0.3333, 0.2667], ["Y", 0.3292, 0.6696, 0.7499], ["O", 0.5461, 0.3747, 0.9039], ["O", 0.0003, 0.8575, 0.7266], ["Tm", 0.6762, 0.5059, 0.6912], ["O", 0.5003, 0.3237, 0.7207], ["O", 0.8278, 0.6676, 0.6627], ["O", 0.8215, 0.4114, 0.7826], ["O", 0.34, 0.1913, 0.9608], ["O", 0.812, 0.4708, 0.7186], ["O", 0.8146, 0.4235, 0.8438], ["Y", 0.9985, 0.5538, 0.8741], ["Tm", 0.8434, 0.3209, 0.6926], ["O", 0.3243, 0.8267, 0.7794], ["O", 0.4668, 0.8087, 0.7133], ["Tm", 0.4026, 0.4077, 0.8759], ["O", 0.3798, 0.5305, 0.8417], ["Tm", 0.5762, 0.6883, 0.8196], ["Tm", 0.2981, 0.8087, 0.6865], ["O", 0.484, 0.9911, 0.6626], ["O", 0.6506, 0.5678, 0.8474], ["O", 0.1411, 0.799, 0.6583], ["O", 0.4852, 0.4815, 0.6637], ["Tm", 0.3482, 0.6884, 0.8689], ["O", 0.1774, 0.8266, 0.9615], ["Tm", 0.0066, 0.8513, 0.6806], ["Tm", 0.4769, 0.1581, 0.6883], ["O", 0.3046, 0.907, 0.8381], ["O", 0.4174, 0.2359, 0.8505], ["O", 0.2803, 0.3305, 0.7811], ["Tm", 0.5116, 0.6794, 0.9341], ["O", 0.7519, 0.7194, 0.7911], ["O", 0.8396, 0.0738, 0.8962], ["Tm", 0.9575, 0.8975, 0.8082], ["O", 0.6877, 0.3458, 0.9573], ["O", 0.7086, 0.734, 0.913], ["Tm", 0.4693, 0.469, 0.7536], ["O", 0.9251, 0.0045, 0.7739], ["O", 0.6485, 0.183, 0.9013], ["Tm", 0.1534, 0.7258, 0.8115], ["O", 0.6333, 0.1371, 0.8408], ["Tm", 0.496, 0.1872, 0.934], ["O", 0.454, 0.6258, 0.7808], ["Tm", 0.4842, 0.9797, 0.8072], ["O", 0.0005, 0.2617, 0.8298], ["Y", 0.2359, 0.0196, 0.8673], ["Y", 0.8271, 0.7468, 0.8729], ["Tm", 0.8212, 0.2693, 0.8159], ["O", 0.8821, 0.6182, 0.904], ["O", 0.0149, 0.7397, 0.7801], ["Tm", 0.8328, 0.2824, 0.9323], ["O", 0.1676, 0.3291, 0.9564], ["O", 0.526, 0.8385, 0.8391], ["Tm", 0.1775, 0.1657, 0.9342], ["O", 0.318, 0.0201, 0.9109], ["O", 0.2043, 0.2261, 0.8876], ["Tm", 0.0029, 0.1191, 0.8627], ["O", 0.9572, 0.3312, 0.7321], ["O", 0.69, 0.1191, 0.7813], ["O", 0.021, 0.0236, 0.6615], ["O", 0.1665, 0.7014, 0.7259], ["O", 0.6613, 0.1638, 0.7147], ["Tm", 0.8229, 0.9544, 0.9353], ["Tm", 0.8099, 0.8136, 0.7452], ["Tm", 0.7014, 0.534, 0.9348], ["O", 0.4986, 0.025, 0.9596], ["Y", 0.2004, 0.4346, 0.8102], ["O", 0.496, 0.841, 0.9029], ["O", 0.9924, 0.3885, 0.9007], ["O", 0.4079, 0.0997, 0.7779], ["O", 0.3337, 0.6658, 0.6608], ["O", 0.351, 0.5415, 0.9022], ["Tm", 0.0215, 0.8005, 0.9328], ["O", 0.339, 0.4919, 0.7201], ["Tm", 0.7761, 0.5502, 0.8092], ["O", 0.8453, 0.1374, 0.9594], ["Tm", 0.1637, 0.4982, 0.9312], ["O", 0.6367, 0.6332, 0.7224], ["O", 0.6484, 0.8206, 0.6617], ["Tm", 0.353, 0.2196, 0.8047], ["O", 0.651, 0.8434, 0.9625], ["Y", 0.6212, 0.2649, 0.756], ["O", 0.9904, 0.4669, 0.9587], ["O", 0.1907, 0.6896, 0.9025], ["Tm", 0.6588, 0.9833, 0.6889], ["Tm", 0.8535, 0.127, 0.7527], ["O", 0.1489, 0.3515, 0.6605], ["O", 0.777, 0.9648, 0.7234], ["Tm", 0.3447, 0.8562, 0.933], ["Tm", 0.6437, 0.0044, 0.8755], ["O", 0.5301, 0.5252, 0.9592], ["O", 0.3376, 0.1872, 0.6611], ["O", 0.3041, 0.9887, 0.709], ["O", 0.1387, 0.5465, 0.781], ["Y", 0.2006, 0.9003, 0.7489], ["O", 0.3331, 0.6727, 0.9584], ["O", 0.1378, 0.0723, 0.8295], ["O", 0.8103, 0.1591, 0.6624], ["O", 0.971, 0.7228, 0.8397], ["Tm", 0.9821, 0.5319, 0.7494], ["Tm", 0.4876, 0.6531, 0.6881], ["O", 0.0118, 0.9873, 0.9576], ["O", 0.1614, 0.5842, 0.8422], ["O", 0.6735, 0.3357, 0.6637], ["O", 0.8564, 0.6894, 0.9623], ["Y", 0.2695, 0.3102, 0.6873], ["Tm", 0.6228, 0.3023, 0.8665], ["O", 0.0213, 0.938, 0.8959], ["O", 0.8361, 0.9137, 0.8439], ["O", 0.5657, 0.3945, 0.7879]]}, "definitions": "The barrier for holes is the channel's valence edge less the insulator's, and that for electrons is the insulator's conduction edge less the channel's. By our own rule, the glass's valence edge passes over one filled level for every 20 anions, which in oxides usually puts it 0.2 to 0.7 eV under the highest, and with nitrogen can put it further. Its conduction edge passes over up to as many empty levels that are spread over fewer than ten atoms.", "run_times": ["r²SCAN and HSE06 on the channel's crystal in our DFT code (4 atoms): 11 s on 16 vCPUs (Intel Xeon).", "melt, quench and vibrations of the glass with PET-MAD, 6 runs (100 atoms): 1,908 to 2,593 s each on 4 vCPUs (AMD EPYC).", "r²SCAN relaxation of the glass in our DFT code, 6 runs (100 atoms): 196 to 420 s each on 16 vCPUs (AMD EPYC).", "levels of the glass in our DFT code, once with HSE06 and twice with dielectric-dependent PBE0, 6 runs (100 atoms): 284 to 430 s each on 16 vCPUs (AMD EPYC, Intel Xeon).", "melt and quench of the insulator on the channel with PET-MAD, 10 runs (277 atoms): 688 to 2,051 s each on 16 vCPUs (AMD EPYC, Intel Xeon).", "r²SCAN relaxation of the stack in our DFT code, 10 runs (367 atoms): 406 to 1,724 s each on 16 vCPUs (AMD EPYC, Intel Xeon)."]}